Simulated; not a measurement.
{"material": "P6₃/mmc La(0001) on I4₁md TaAs(101)", "family": "joints between two conductors", "design": {"substrate": "TaAs", "film": "La", "fit": 1}, "method": "One abrupt interface between two stoichiometric slabs in vacuum, at 0 K, with the film strained to the substrate. Indices are on the axes of each space group's standard setting. Each crystal was relaxed beforehand in r²SCAN+rVV10 in VASP. The learned potential PET-MAD ranked its faces and endings, and with D3 chose the arrangement, and but for magnetic metals and some other magnets set the film's thinning and inner displacements and each slab's far face, which DFT holds as they are. r²SCAN+rVV10 in our DFT code (PAW, 480 eV, dipole correction) relaxed up to 6 Å on each side of the interface, and the same atoms of each slab alone, for up to three pairs of endings. The values are those of the pair with the highest work of separation less the cost of its two cuts, which is the potential's less what the bare slabs gain in DFT.", "check_against_measurements": {"summary": "The works were compared with published values for 30 pairs. The 6 pairs of solid elements, whose values rest on estimated surface energies, were 0.27 J/m² off (root mean square), but the 24 of a metal on a carbide, nitride or boride, mostly measured as liquid drops and then raised by 28% (the median by which the solid metals' calculated surface energies exceed their liquids' measured surface tensions), were 1.3 J/m² too high on average, and their differences hardly beat predicting none (1.15 against 1.26 J/m²). The work functions of 41 faces, nearly all of elements, were 0.31 eV off, and 0.11 eV too low on average. Works between other compounds, and the distance, are unchecked. About a fifth of the library was added after this comparison: most of its magnets, ordered alloys and semimetals, every crystal of over 24 atoms, and those with Pr, Nd or a noble gas.", "properties": {"work of separation": {"bar": "missed, with an error in a change of 1.18 J/m², against a bar of 0.45 and 1.44 for predicting no change", "least_change_taken_as_resolved": "1.45 J/m²"}, "contact potential": {"bar": "missed, with an error in a change of 0.41 eV, against a bar of 0.30 and 0.82 for predicting no change", "least_change_taken_as_resolved": "0.45 eV"}}}, "warnings": ["Nothing tests how far the two crystals would react in time, or whether this interface could be grown. Other faces, endings or oxygen contents can give very different values."], "caution": "Some of these results are doubtful; see the notes after them.", "substrate": {"formula": "TaAs", "space_group": "I4_1md", "lattice_lengths_A": [3.437, 3.437, 11.67], "face": "(101)", "cells_in_the_ending": 1, "outer_planes_before_relaxing": "As, As at 0.8 Å, Ta at 1.4 Å, Ta at 2.2 Å", "on_the_relaxed_bare_face": "each element's outermost atom lies at a depth of 0.0 Å for As and 1.4 Å for Ta", "bare_work_function_eV": 5.46}, "film": {"formula": "La", "space_group": "P6_3/mmc", "lattice_lengths_A": [3.75, 3.75, 11.956], "face": "(0001)", "cells_in_the_ending": 1, "outer_planes_before_relaxing": "La, La at 3.0 Å", "note": "The lattice lengths are the unstrained crystal's, and the bare levels the strained film's.", "bare_work_function_eV": 3.39}, "fit": "7 cells of La(0001) on 4 of TaAs(101), with [1-100] along [1-1-1], in 83.6 Å² and 92 atoms; the film is strained by +1.9% and −3.7% in the plane and +1.1% along its normal", "values": {"work_of_separation_J_per_m2": 3.3, "shortest_distance_across_A": 2.88, "contact_potential_eV": -2.07}, "standard_errors": {}, "definitions": {"work_of_separation_J_per_m2": "The energy to part the interface into two relaxed slabs, with the film still strained.", "shortest_distance_across_A": "The shortest distance between an atom of the substrate and one of the film.", "contact_potential_eV": "The film's work function less the substrate's, on the bare faces that join."}, "search": ["the learned potential PET-MAD, with D3's dispersion, relaxed 32 placings of 2 pairs of endings, and has a work of separation of 3.20 J/m² for this one", "TaAs ends, before relaxing and in one cell of its face, in As, As at 0.8 Å, Ta at 1.4 Å, Ta at 2.2 Å", "La ends, before relaxing and in one cell of its face, in La, La at 3.0 Å"], "other_endings": ["in the same DFT with TaAs ending in As, Ta at 0.6 Å, Ta at 1.4 Å, As at 2.5 Å, which ranks 0.25 J/m² behind: contact potential −1.30 eV and work of separation 2.94 J/m², with a bare work function of 4.69 eV for TaAs and La–As nearest across (its joined cell's furthest atom, of La, moved 1.04 Å; less sure, for a rearranged bare slab)"], "bonding": "shortest distance across 2.88 Å (La–As, the film's atom first); contacts within 1.17 times their covalent radii and 0.7 Å of both atoms' shortest: La–As 25.1 per nm² at 2.88–3.41 Å, La–Ta 2.4 per nm² at 3.27–3.28 Å", "structure": {"cell_A": [[1.719, 6.083, 0.0], [-12.031, 6.083, 0.0], [0.0, 0.0, 35.84]], "symbols": "Ta Ta As As Ta Ta As As Ta Ta As As Ta Ta As As Ta Ta As As Ta Ta As As Ta Ta As As Ta Ta As As Ta Ta As As Ta Ta As As Ta Ta As As Ta Ta As As Ta Ta As As Ta Ta As As Ta Ta As As Ta Ta As As La La La La La La La La La La La La La La La La La La La La La La La La La La La La", "substrate_atoms": 64, "positions_from_the_learned_potential_A": [[-10.31, 6.22, 6.69], [-8.59, 8.38, 7.37], [-8.59, 4.38, 7.66], [-6.87, 7.21, 8.89], [-8.59, 10.85, 9.74], [-8.59, 7.59, 10.72], [-6.87, 9.5, 11.17], [-6.87, 6.13, 12.01], [-8.59, 9.85, 13.11], [-8.6, 6.58, 13.92], [-6.88, 8.46, 14.5], [-8.62, 11.26, 15.29], [-8.57, 8.91, 16.45], [-8.58, 5.68, 17.08], [-6.83, 7.53, 17.93], [-8.46, 10.36, 18.62], [-6.88, 6.22, 6.69], [-5.16, 8.38, 7.37], [-5.16, 4.38, 7.66], [-3.44, 7.21, 8.89], [-6.88, 4.77, 9.74], [-5.15, 7.59, 10.72], [-5.16, 3.42, 11.17], [-3.44, 6.13, 12.01], [-6.87, 3.77, 13.11], [-5.15, 6.58, 13.91], [-3.44, 8.46, 14.51], [-6.88, 5.18, 15.24], [-5.17, 8.95, 16.43], [-5.15, 5.65, 17.07], [-3.51, 7.51, 17.83], [-6.81, 4.4, 18.57], [-0.0, 6.22, 6.69], [-0.0, 2.3, 7.37], [-10.31, 10.46, 7.66], [-10.31, 7.21, 8.89], [-0.0, 4.77, 9.74], [0.0, 1.51, 10.72], [-10.31, 9.5, 11.17], [-10.31, 6.13, 12.01], [-0.0, 3.77, 13.11], [-0.0, 0.5, 13.92], [-10.32, 8.46, 14.52], [0.01, 5.18, 15.31], [-0.01, 2.84, 16.47], [-10.29, 11.7, 17.24], [-10.32, 7.54, 17.85], [0.01, 4.27, 18.69], [-3.44, 6.22, 6.69], [-3.44, 2.3, 7.37], [-1.72, 4.38, 7.66], [-1.72, 1.13, 8.89], [-3.44, 4.77, 9.74], [-1.72, 7.59, 10.72], [-1.72, 3.42, 11.17], [0.0, 6.13, 12.01], [-3.44, 3.77, 13.11], [-1.71, 6.58, 13.92], [-1.72, 2.38, 14.52], [-3.4, 5.17, 15.27], [-3.46, 2.84, 16.45], [-1.71, 5.64, 17.21], [-1.76, 1.44, 17.85], [-3.45, 4.33, 18.58], [-3.47, 7.23, 29.15], [-4.7, 3.11, 26.37], [-2.89, 3.21, 23.33], [-5.07, 6.08, 20.37], [-2.49, 3.75, 29.15], [-2.0, 5.71, 26.37], [-0.17, 6.03, 23.56], [-3.78, 2.04, 20.3], [-10.84, 8.97, 29.15], [-10.35, 10.93, 26.37], [-10.13, 5.14, 23.55], [-0.19, 1.58, 20.29], [0.21, 6.36, 29.15], [-1.02, 2.24, 26.37], [-11.25, 8.44, 23.29], [-1.73, 5.04, 21.03], [-7.16, 8.1, 29.15], [-6.66, 10.06, 26.37], [-6.43, 4.15, 23.27], [-8.74, 6.57, 20.22], [-9.86, 5.49, 29.15], [-9.37, 7.45, 26.37], [-7.57, 7.63, 23.31], [-10.09, 10.45, 21.05], [-6.17, 4.62, 29.15], [-5.68, 6.58, 26.37], [-4.0, 6.88, 23.61], [-6.37, 9.19, 20.79]], "relaxed_positions_A": [[-10.31, 6.22, 6.69], [-8.59, 8.38, 7.37], [-8.59, 4.38, 7.66], [-6.87, 7.21, 8.89], [-8.59, 10.85, 9.74], [-8.59, 7.59, 10.72], [-6.87, 9.5, 11.17], [-6.87, 6.13, 12.01], [-8.59, 9.85, 13.11], [-8.6, 6.6, 13.93], [-6.88, 8.46, 14.51], [-8.61, 11.25, 15.29], [-8.56, 8.94, 16.48], [-8.56, 5.71, 17.1], [-6.83, 7.52, 17.98], [-8.45, 10.39, 18.64], [-6.88, 6.22, 6.69], [-5.16, 8.38, 7.37], [-5.16, 4.38, 7.66], [-3.44, 7.21, 8.89], [-6.88, 4.77, 9.74], [-5.15, 7.59, 10.72], [-5.16, 3.42, 11.17], [-3.44, 6.13, 12.01], [-6.87, 3.77, 13.11], [-5.15, 6.59, 13.93], [-3.44, 8.46, 14.51], [-6.88, 5.17, 15.25], [-5.18, 8.95, 16.45], [-5.15, 5.68, 17.07], [-3.5, 7.52, 17.86], [-6.81, 4.37, 18.6], [-0.0, 6.22, 6.69], [0.0, 2.3, 7.37], [-10.31, 10.46, 7.66], [-10.31, 7.21, 8.89], [-0.0, 4.77, 9.74], [0.0, 1.51, 10.72], [-10.31, 9.5, 11.17], [-10.31, 6.13, 12.01], [0.0, 3.77, 13.11], [-0.0, 0.51, 13.94], [-10.31, 8.47, 14.53], [0.02, 5.17, 15.31], [-0.01, 2.86, 16.48], [-10.28, 11.74, 17.21], [-10.32, 7.56, 17.88], [0.03, 4.3, 18.68], [-3.44, 6.22, 6.69], [-3.44, 2.3, 7.37], [-1.72, 4.38, 7.66], [-1.72, 1.13, 8.89], [-3.44, 4.77, 9.74], [-1.72, 7.59, 10.72], [-1.72, 3.42, 11.17], [0.0, 6.13, 12.01], [-3.44, 3.77, 13.11], [-1.71, 6.59, 13.93], [-1.72, 2.38, 14.53], [-3.4, 5.17, 15.26], [-3.46, 2.85, 16.44], [-1.71, 5.68, 17.18], [-1.78, 1.45, 17.87], [-3.41, 4.33, 18.56], [-3.69, 9.32, 29.44], [-4.91, 5.2, 26.66], [-3.26, 4.01, 23.78], [-5.01, 6.08, 20.31], [-2.7, 5.84, 29.44], [-2.21, 7.8, 26.66], [-0.32, 6.67, 23.62], [-3.82, 2.15, 20.39], [-11.05, 11.06, 29.44], [-10.56, 13.02, 26.66], [-10.4, 5.93, 23.62], [-0.21, 1.59, 20.31], [-0.0, 8.45, 29.44], [-1.23, 4.33, 26.66], [-11.55, 9.27, 23.77], [-1.65, 4.9, 21.1], [-7.37, 10.19, 29.44], [-6.88, 12.15, 26.66], [-6.78, 5.0, 23.52], [-8.78, 6.6, 20.25], [-10.07, 7.58, 29.44], [-9.58, 9.54, 26.66], [-7.84, 8.27, 23.65], [-10.02, 10.23, 21.05], [-6.39, 6.71, 29.44], [-5.9, 8.67, 26.66], [-4.07, 7.47, 23.77], [-6.32, 9.21, 20.9]], "largest_force_eV_per_A": 0.179}, "notes_on_the_results": {"warnings": ["TaAs has few states at its Fermi level, which its faces, strain or doping can therefore move, and it's calculated without spin–orbit coupling.", "Alone, the slab of La has rearranged, moving an atom of La by 1.7 Å. Its bare levels are that slab's, and the work is measured against it.", "Relaxation hadn't settled in the joined cell (0.18 eV/Å)."]}, "run_times": ["structure search with the learned potential PET-MAD and D3 (92 atoms): 144 s on 16 vCPUs (Intel Xeon).", "r²SCAN+rVV10 relaxation of a slab in our DFT code (92 atoms): 4,249 s on 16 vCPUs (AMD EPYC).", "r²SCAN+rVV10 relaxation of a slab in our DFT code, 3 runs (28 to 92 atoms): 459 to 3,701 s each on 16 vCPUs (AMD EPYC).", "r²SCAN+rVV10 single point of a slab in our DFT code (92 atoms): 1,056 s on 60 vCPUs (AMD EPYC).", "r²SCAN+rVV10 relaxation of a slab in our DFT code, 3 runs (64 to 92 atoms): 139 to 1,956 s each on 16 vCPUs (AMD EPYC).", "r²SCAN+rVV10 single point of a slab in our DFT code, 2 runs (64 atoms): 182 to 208 s each on 16 vCPUs (AMD EPYC).", "r²SCAN+rVV10 single point of a slab in our DFT code (28 atoms): 273 s on 16 vCPUs (AMD EPYC).", "r²SCAN+rVV10 single point of a slab in our DFT code (92 atoms): 455 s on 60 vCPUs (AMD EPYC)."]}